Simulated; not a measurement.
{"formula": "Sc3As2", "space_group": "Pnma", "property": "magnetic ordering temperature, exchange couplings and magnons", "method": {"name": "r²SCAN linear response, with a classical Monte Carlo", "program": "The DFT code and UppASD 6.0.2"}, "notes": ["The spins are turned slightly, with all the electrons free to relax, and the energy is mapped on E = −Σ J e·e over pairs of unit vectors, so a positive J favours parallel spins.", "The model leaves out anisotropy, which can hold a collinear order against a small gain.", "The Curie–Weiss temperature is much rougher than an ordering temperature, and can have the wrong sign where couplings compete.", "A coupling's neighbours are the number of such pairs that an atom of its first site has, on average.", "An element's sites are numbered as they come in the structure.", "The remaining notes are on the crystal's structure and ground state.", "A real form can lie above another if it is made at high pressure or temperature. DFT can also misrank two forms, as r²SCAN puts rutile above anatase, and hcp Co above bcc."], "caution": "Some of these results are doubtful; see the notes after them.", "values": {"curie_temperature_K": null, "mean_field_temperature_K": null, "curie_weiss_temperature_K": 95, "model_keeps_the_order": false, "magnon_bandwidth_meV": null, "mean_spins_with_what_they_induce_μB": {"Sc1": 0.29, "Sc2": 0.32, "Sc3": 0.22}, "chief_couplings": [{"pair": "Sc2–Sc3", "distance_Å": 3.15, "neighbours": 1, "J_meV": 10.2}, {"pair": "Sc2–Sc3", "distance_Å": 3.24, "neighbours": 2, "J_meV": 1.0}, {"pair": "Sc1–Sc3", "distance_Å": 3.45, "neighbours": 1, "J_meV": 1.1}, {"pair": "Sc1–Sc2", "distance_Å": 3.49, "neighbours": 2, "J_meV": 4.5}, {"pair": "Sc1–Sc2", "distance_Å": 3.49, "neighbours": 2, "J_meV": 1.3}, {"pair": "Sc1–Sc2", "distance_Å": 3.93, "neighbours": 1, "J_meV": 3.0}, {"pair": "Sc1–Sc1", "distance_Å": 3.49, "neighbours": 2, "J_meV": 4.5}, {"pair": "Sc3–Sc3", "distance_Å": 3.54, "neighbours": 2, "J_meV": 2.6}, {"pair": "Sc2–Sc2", "distance_Å": 3.83, "neighbours": 2, "J_meV": -2.0}]}, "structure": {"cell": {"a": 10.419, "b": 3.827, "c": 10.317}, "sites": [["Sc", "4c", 0.0474, 0.25, 0.1333], ["Sc", "4c", 0.2243, 0.25, 0.7972], ["Sc", "4c", 0.3715, 0.25, 0.0635], ["As", "4c", 0.3134, 0.25, 0.4962], ["As", "4c", 0.4864, 0.25, 0.8219]], "relaxed_in": "r²SCAN", "starting_structure": "a measured one from the Crystallography Open Database"}, "ground_state": {"method": "r²SCAN", "program": "dft", "energy_above_hull_meV_per_atom": 9, "magnetic_order": "ferromagnetic", "kind_of_order_is_decided_in_this_method": false}, "notes_on_the_results": {"notes": ["No d or f shell in it has a moment of over 0.25 μB, so the model takes the atoms with the largest moments for its spins. Such moments needn't act as rigid spins, so its temperatures may be far off.", "In this calculation it is a metal.", "All of one atom's couplings add up to: Sc1 +30.9, Sc2 +22.0, Sc3 +21.6 meV. The model fades them out between 12 and 24 Å, and each sum is of the faded ones, though the chief couplings are given whole.", "Cooled in UppASD, the model ends in a spiral with a period of about 31 Å, 0.25 meV per spin below this order. That gain is 2.0% of the cooled state's energy. In that state the Sc1–Sc2 pairs at 3.49 Å that are parallel in this order have a mean cosine of +0.92, and the Sc1–Sc2 pairs at 6.44 Å that are parallel in this order have a mean cosine of +0.38.", "In a classical Monte Carlo (UppASD) the cooled state orders at 51 K, against 100 K in mean field. Since that state isn't the collinear order that was calculated, neither of its temperatures is given as a value. Couplings from small turns may not hold so far from the calculated order, so they suggest only that turning some spins would lower it. Moments this small change their size as they turn, which the model leaves out, so the temperatures may be wrong by a factor of two or more.", "The response is on a k-mesh of 256 points, with a smearing of 0.1 eV.", "A metal's distant couplings converge slowly. In our test on 142 metals of up to 16 atoms, by the force theorem, a k-mesh 1.5 times as fine, with the couplings faded out by 36 Å, changed the mean-field temperature by a median 1%. It changed those stiffnesses and magnon speeds that we would give as values by a median 3%, and one in ten by over 14%, and it reversed the order's stability against small turns in 9 of the metals.", "The remaining notes are on the crystal's structure and ground state.", "The crystal lies 9 meV per atom above another structure of this formula, one from the Materials Project in space group Pnma too but with its atoms arranged differently.", "The magnetic order is undecided, since the lowest states are too close to rank with confidence. DFT often gives a metal weak moments that the real one lacks, so this one's may not be real."]}, "run_times": {"this_property": ["r²SCAN single point (20 atoms, 40 k-points, spin-polarised, light settings): 44 s on 4 vCPUs (AMD EPYC).", "r²SCAN single point with exchange couplings (20 atoms, 256 k-points, spin-polarised): 28 min on 60 vCPUs (Intel Xeon).", "UppASD, classical Heisenberg Monte Carlo temperature scan with the model's ground state (12 spins and 10,140 couplings per cell, supercells of some thousands of spins): 7.3 min on 4 vCPUs (AMD EPYC).", "Together these used 28 vCPU-hours."]}}